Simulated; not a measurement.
{"formula": "ZrTiIr2Sb2", "space_group": "Pm", "property": "Bader charges", "method": {"name": "r²SCAN, with Bader's analysis of the density", "program": "our DFT code", "known_error": "In our tests on over 100 crystals, our DFT code's and VASP's mean charges of an element differed by 0.01 e in the median, and by about 0.3 e at most, in perchlorates, where our DFT code's match a calculation with all the electrons."}, "notes": ["Sites are numbered by element in the order of the structure's list, and are given only where an element's atoms differ by 0.05 e or more.", "A Bader charge is not an oxidation state: in a salt it's usually smaller, and in an alloy it also counts how the atoms share the space.", "Our own script averages the atoms' charges, and gives any maximum of the density on a bond between two like atoms of a non-metal or metalloid to those atoms.", "The values leave out spin–orbit coupling.", "The remaining notes are on the crystal's structure and ground state.", "The gap in r²SCAN is typically 20 to 30% too narrow, by our tests.", "With spin–orbit coupling a gap in r²SCAN is usually too narrow, so it needn't be nearer the real one than the gap without."], "caution": "The crystal's structure or ground state is in some doubt; see the notes after the results.", "structure": {"cell": {"a": 8.819, "b": 4.411, "c": 13.226, "beta": 109.46}, "sites": [["Zr", "1a", 0, 0, 0], ["Zr", "1a", 0.2511, 0, 0.4985], ["Zr", "1a", 0.5016, 0, -0.0001], ["Zr", "1b", 0.1245, 0.5, 0.7482], ["Ti", "1a", 0.7476, 0, 0.4962], ["Ti", "1b", 0.3769, 0.5, 0.2499], ["Ti", "1b", 0.6246, 0.5, 0.7461], ["Ti", "1b", 0.8746, 0.5, 0.2501], ["Ir", "1a", 0.1871, 0, 0.8744], ["Ir", "1a", 0.441, 0, 0.3713], ["Ir", "1a", 0.6868, 0, 0.8693], ["Ir", "1a", 0.9323, 0, 0.3726], ["Ir", "1b", 0.0644, 0.5, 0.1301], ["Ir", "1b", 0.3196, 0.5, 0.6249], ["Ir", "1b", 0.5667, 0.5, 0.1292], ["Ir", "1b", 0.806, 0.5, 0.6193], ["Sb", "1a", 0.1257, 0, 0.2513], ["Sb", "1a", 0.3784, 0, 0.7487], ["Sb", "1a", 0.6266, 0, 0.2504], ["Sb", "1a", 0.8695, 0, 0.744], ["Sb", "1b", 0.2521, 0.5, 0.0035], ["Sb", "1b", 0.5017, 0.5, 0.4954], ["Sb", "1b", 0.7507, 0.5, 0.9987], ["Sb", "1b", 0.9957, 0.5, 0.4966]], "relaxed_in": "r²SCAN", "starting_structure": "a calculated one from the Open Quantum Materials Database"}, "values": {"mean_charges_e": {"Zr": 1.71, "Ti": 1.52, "Ir": -1.68, "Sb": 0.07}, "charges_of_unlike_sites_e": {"Sb1": 0.11, "Sb2": 0.06, "Sb3": 0.18, "Sb4": 0.07, "Sb5": -0.02, "Sb6": 0.11, "Sb7": -0.01, "Sb8": 0.03}, "mean_basin_volumes_Å3": {"Zr": 14.1, "Ti": 10.9, "Ir": 24.9, "Sb": 23.3}}, "ground_state": {"method": "r²SCAN", "program": "our DFT code", "energy_above_hull_meV_per_atom": 12, "magnetic_order": "none"}, "notes_on_the_results": {"notes": ["The remaining notes are on the crystal's structure and ground state.", "The ground state's band edges weren't searched for again with spin–orbit coupling, so its gap with that may be too wide."]}, "run_times": {"this_property": ["Our DFT code, r²SCAN single point with Bader charges (24 atoms, 72 k-points): 52 s on 16 vCPUs (AMD EPYC)."]}}